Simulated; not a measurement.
{"formula": "Y4ZnN3", "space_group": "P6_3/mmc", "property": "Bader charges", "method": {"name": "r²SCAN, with Bader's analysis of the density", "program": "our DFT code", "known_error": "In our tests on over 100 crystals, our DFT code's and VASP's mean charges of an element differed by 0.01 e in the median, and by about 0.3 e at most, in perchlorates, where our DFT code's match a calculation with all the electrons."}, "notes": ["Sites are numbered by element in the order of the structure's list, and are given only where an element's atoms differ by 0.05 e or more.", "A Bader charge is not an oxidation state: in a salt it's usually smaller, and in an alloy it also counts how the atoms share the space.", "Our own script averages the atoms' charges, and gives any maximum of the density on a bond between two like atoms of a non-metal or metalloid to those atoms.", "Electrons between the atoms, as in an electride, count as an atom's unless the density has a maximum there."], "caution": "The crystal's structure or ground state is in some doubt; see the notes after the results.", "values": {"mean_charges_e": {"Y": 1.8, "Zn": -1.22, "N": -2.0}, "charges_of_unlike_sites_e": {"Y1": 1.72, "Y2": 1.89}, "mean_basin_volumes_Å3": {"Y": 14.5, "Zn": 30.5, "N": 16.3}}, "structure": {"cell": {"a": 3.477, "c": 26.244}, "sites": [["Y", "4e", 0, 0, 0.1582], ["Y", "4f", "1/3", "2/3", 0.0525], ["Zn", "2c", "1/3", "2/3", 0.25], ["N", "2a", 0, 0, 0], ["N", "4f", "1/3", "2/3", 0.6097]], "relaxed_in": "r²SCAN", "starting_structure": "a calculated one from the Open Quantum Materials Database"}, "ground_state": {"method": "r²SCAN", "program": "our DFT code", "energy_above_hull_meV_per_atom": 97, "magnetic_order": "ferromagnetic", "kind_of_order_is_decided_in_this_method": false}, "notes_on_the_results": {"notes": ["The remaining notes are on the crystal's structure and ground state.", "The magnetic order is undecided, since no order with opposed spins was tried. DFT often gives a metal weak moments that the real one lacks, so this one's may not be real."]}, "run_times": {"this_property": ["Our DFT code, r²SCAN single point with Bader charges (16 atoms, 392 k-points, spin-polarised): 41 s on 16 vCPUs (AMD EPYC)."]}}